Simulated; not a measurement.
{"formula": "Cs2AgBiCl6", "space_group": "Fm-3m", "property": "the elastic constants, and the bulk, shear and Young's moduli", "method": {"name": "small strains, starting from the crystal as relaxed in vdW-DF-cx", "program": "VASP 6.6.1", "run_in": "vdW-DF-cx", "as_run": ["VASP strained the relaxed crystal, in vdW-DF-cx."], "in_general": "The cell is strained slightly along each independent direction, its atoms are relaxed, and the elastic constants are read from the stresses, in the ground state's own method and magnetic order. The moduli are Hill's means for a dense polycrystal at 0 K. They say how a perfect crystal gives at first, and nothing of when it yields or breaks. Our DFT code, VASP or ABINIT gives the forces and stresses, and our own scripts fit the constants to them. Outside our DFT code they also relax the atoms, and they correct VASP's stress for its cutoff."}, "notes": ["VASP strained the relaxed crystal, in vdW-DF-cx."], "values": {"bulk_modulus_in_GPa": 29, "shear_modulus_in_GPa": 11, "Young's_modulus_in_GPa": 29}, "structure": {"cell": {"a": 10.719}, "sites": [["Cs", "8c", 0.25, 0.25, 0.25], ["Ag", "4a", 0, 0, 0], ["Bi", "4b", 0.5, 0.5, 0.5], ["Cl", "24e", 0.2479, 0, 0]], "relaxed_in": "vdW-DF-cx", "starting_structure": "a measured one from the Crystallography Open Database"}, "notes_on_the_results": {"notes": ["Elastic constants in GPa (atoms relaxed under strains of about 1%): C₁₁ = 48.7, C₁₂ = 18.9, C₄₄ = 8.6.", "A polycrystal, by Hill's mean: bulk modulus 28.8 GPa, shear modulus 10.7 GPa, Young's modulus 28.6 GPa, Poisson's ratio 0.33."]}, "run_times": {"this_calculation": ["The learned potential PET-OMat, finite-difference Hessian to precondition DFT's relaxation, 3 runs (10 atoms): 10 s each on 4 vCPUs (AMD EPYC), summing to 30 s.", "VASP, vdW-DF-cx relaxation in a fixed cell for the elastic constants, 3 runs (10 atoms, 4×4×4 k-mesh): from 1.9 min (2 steps) to 3.6 min (3 steps) on 16 vCPUs (AMD EPYC), summing to 8.6 min.", "Together these used 2.3 vCPU-hours."]}}